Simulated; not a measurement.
{"formula": "Ag3CuSe2", "space_group": "Ibam", "property": "effective masses", "method": {"name": "r²SCAN without spin–orbit coupling or phonons, as the bare bands' conductivity masses, averaged over each edge's carriers at 300 K", "program": "The DFT code and BoltzTraP2 26.3.1"}, "notes": ["A carrier's mass is the harmonic mean over directions.", "The distance to the next band is the least at one k-point, among the states within 0.1 eV of the edge.", "Coordinates of k are in the reciprocal axes of the conventional cell.", "The remaining notes are on the crystal's structure and ground state.", "r²SCAN puts Cu's and Ag's filled d levels too high, so such a compound's gap is typically 0.6 to 1.1 eV too narrow, and can close."], "caution": "Some of these results are doubtful; see the notes after them.", "structure": {"cell": {"a": 4.735, "b": 12.921, "c": 7.988}, "sites": [["Ag", "4a", 0, 0, 0.25], ["Ag", "8g", 0, 0.3359, 0.25], ["Cu", "4d", 0.5, 0, 0], ["Se", "8j", 0.1733, 0.1365, 0]], "relaxed_in": "r²SCAN", "starting_structure": "a calculated one from the Alexandria database"}, "values": {"electron_mass_mₑ": 0.23, "electron_masses_by_direction_mₑ": {"along b": 0.13, "along c": 0.24, "along a": 0.7}, "electron_density_of_states_mass_mₑ": 0.28, "effective_density_of_conduction_states_at_300_K_per_cm3": 3.7e+18, "conduction_bottom_at": "zone-boundary point k = (0, 1, 0)", "distance_to_the_next_conduction_band_eV": 0.82, "hole_mass_mₑ": 1.0, "hole_masses_by_direction_mₑ": {"along c": 0.74, "along b": 0.85, "along a": 2.5}, "hole_density_of_states_mass_mₑ": 2.3, "effective_density_of_valence_states_at_300_K_per_cm3": 8.5e+19, "valence_top_at": "zone-boundary point k = (0.5, 0.5, 0)", "distance_to_the_next_valence_band_eV": 0.37}, "ground_state": {"method": "r²SCAN", "program": "dft", "energy_above_hull_meV_per_atom": 44, "magnetic_order": "none"}, "notes_on_the_results": {"notes": ["The gap of these bands, 0.55 eV, is well under HSE06's with spin–orbit coupling, 1.00, so a light band's mass is probably too light.", "The remaining notes are on the crystal's structure and ground state.", "Another structure of this formula, one built by analogy with a form of Ag₃AuSe₂, in space group I4_132, lies 39 meV per atom below the crystal."], "on_the_method": {"known_error": "These bands' gap is far from HSE06's, which our tests don't cover, and a light band's mass can then be off by a factor of two or more."}}, "run_times": {"this_property": ["r²SCAN single point with band energies (12 atoms, 96 k-points, bands at 54 k-points): 56 s on 4 vCPUs (Intel Xeon).", "r²SCAN single point with band energies, 5 runs (12 atoms, 96 k-points): from 13 s (bands at 148 k-points) to 19 s (bands at 320 k-points) on 16 vCPUs (AMD EPYC), summing to 79 s.", "BoltzTraP2, band interpolation and Boltzmann transport (12 atoms, 3 bands, 699 irreducible k-points): 25 s on 4 vCPUs (AMD EPYC).", "Together these used 26 vCPU-minutes."]}}